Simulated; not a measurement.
{"fragment": "Si2H6", "formula": "Si2H6", "face": "Mo₃Si(110)", "about": "Part of a network of reactions for the thermal atomic layer deposition of Mo3Si on itself. The slab was cut from the crystal at rev-vdW-DF2's lattice (a = 4.891 Å), and is 6.7 Å thick, with its lowest 44% of atoms held and Si outermost. In rev-vdW-DF2 it had the lowest surface energy of 15 endings of 5 low-index faces that aren't polar, each in its smallest cell, at chemical potentials midway between those of the film's equilibria with its two neighbouring solids. In rev-vdW-DF2's tests of this slab with Cl, CO and an adatom, a finer k-mesh than the energies' moved an energy of adsorption by up to 0.008 eV (0.5%), a wider cell (where the site was the same) by 0.005 eV (0.3%), and more held layers by 0.05 eV (3.1%), where the percentages are of those energies' mean size.", "method": "Plane-wave PAW DFT. rev-vdW-DF2 made the structures and vibrations, from starts that learned potentials proposed, and r²SCAN+rVV10, optB88-vdW and RPBE are single points on those structures. optB88-vdW is close kin to rev-vdW-DF2, so their agreement shows little, and RPBE has no dispersion, so it binds large fragments too weakly. A star marks what is adsorbed. Each fragment is alone in its cell on a clean face, where a film that grows is crowded and rough. Energies are electronic, with no zero-point energy unless they say so. The slab is Mo48Si24, with its lowest 32 atoms held, in a cell of 1.35 nm² by 25 Å, with a dipole correction. Its k-mesh is 2×2 shifted for structures and 3×3 shifted for energies, which are extrapolated from a Gaussian smearing of 0.2 eV. Each energy had a search for lower electronic states. rev-vdW-DF2's also tested for a magnet, and the other methods have spin only where it found one. Free molecules and solids were relaxed in rev-vdW-DF2 too, in cells and meshes of their own, and each method has one cutoff for them and the slab. Atoms count as bonded within 1.22 times the sum of their covalent radii plus 0.1 Å, and hollows of different stacking aren't told apart. Wavenumbers are with the slab held still, so by the reduced mass the stretch of a bond to one of its atoms is too low, by up to about half where that atom is much the lighter.", "search": "The learned potential PET-MAD relaxed 40 starts, which were made by bringing the free molecule down onto the face, and as that could put its centre on the slab, 24 more that were docked. It then tried 16 changes to the lowest. Another learned potential relaxed 96 more starts. DFT relaxed 5 of the proposed structures.", "known_errors": ["Against 9 binding energies of H, O and small molecules on Ru, Rh and Ir, derived from measurements, the mean absolute error was 0.33 eV (29% of the mean size) in rev-vdW-DF2, 0.49 (43%) in r²SCAN+rVV10, 0.33 (29%) in optB88-vdW and 0.29 (25%) in RPBE. In rev-vdW-DF2, all of them were too strong. RPBE's error is mostly that of NH₃ and two alkanes, which it binds too weakly or not at all. In rev-vdW-DF2, 7 differences between them of over 0.2 eV (0.61 on average) were 25% off, and 100% had the right sign. So rev-vdW-DF2 missed our pass mark (0.2 eV and 25%, with differences under 50% off and 85% right in sign). Trends between faces are barely tested. No measured case had a halogen, a precursor or a large ligand, or was on Mo or a compound.", "A random 75 early fragments were searched again, about three times as hard and from another seed. In rev-vdW-DF2 that found a state over 0.1 eV lower (3% of a mean formation energy) in 6 of them, by at most 0.8 eV. The larger ones among them had had about 50 to 65 starts on PET-MAD, where later ones have 112."], "adsorption_energy_eV": {"reaction": "Si2H6(g) → Si2H6*", "rev-vdW-DF2": -1.72, "r²SCAN+rVV10": -1.86, "optB88-vdW": -1.53, "RPBE": -0.82, "range": "1.04 eV, 70% of their mean size (0.33 eV without RPBE)", "signs": "agree"}, "formation_energy_eV": {"reaction": "2 SiH4(g) → Si2H6* + H2(g)", "rev-vdW-DF2": -1.61, "r²SCAN+rVV10": -1.74, "optB88-vdW": -1.4, "RPBE": -0.7, "range": "1.04 eV, 76% of their mean size (0.34 eV without RPBE)", "signs": "agree"}, "desorption": {"about": "Whole, by detailed balance with an ideal gas, assuming that every collision sticks with no barrier, on 15 sites a nm². It may react sooner. The adsorbate's atoms vibrate harmonically on a rigid slab, with imaginary modes and those under 50 cm⁻¹ raised to that, which understates the entropy of what is loosely bound.", "°C": [200, 300, 400], "rev-vdW-DF2_zero_point_change_on_adsorbing_eV": 0.02, "free_energy_of_adsorption_at_10_Pa_eV": {"rev-vdW-DF2": [-0.39, -0.11, 0.16], "r²SCAN+rVV10": [-0.53, -0.25, 0.02], "optB88-vdW": [-0.2, 0.08, 0.35], "RPBE": [0.51, 0.79, 1.06]}, "log10_rate_constant_per_s": {"rev-vdW-DF2": [-0.1, 3.0, 5.1], "r²SCAN+rVV10": [-1.6, 1.7, 4.1], "optB88-vdW": [1.9, 4.7, 6.6], "RPBE": [9.5, 10.9, 11.9], "range": [11.1, 9.2, 7.8], "range_without_RPBE": [3.5, 3.0, 2.5]}}, "in_rev-vdW-DF2": {"bonded": "Si to 2 Mo and 2 Si; H to 1 Mo; Si to 1 Mo and 1 Si; H to 1 Si", "bonds_to_the_slab_Å": {"Si1–Mo(s)": [2.59, 2.67], "Si1–Si(s)": [2.72, 2.8], "H4–Mo(s)": [1.84], "Si5–Si(s)": [2.46], "Si5–Mo(s)": [2.55], "H8–Si(s)": [1.75]}, "own_bonds_Å": {"Si1–H2": 1.51, "Si1–H3": 1.51, "Si1–H4": 1.67, "Si1–Si5": 2.78, "Si5–H6": 1.5, "Si5–H7": 1.5, "Si5–H8": 1.65}, "bader_charge_e": -0.54, "bader_charges_e": {"Si1": 1.59, "H2": -0.64, "H3": -0.63, "H4": -0.55, "Si5": 1.64, "H6": -0.63, "H7": -0.63, "H8": -0.7}, "work_function_eV": {"clean": 4.7, "with_it": 4.7}, "d_band_centre_of_the_bonded_atoms_when_clean_eV": -0.28, "largest_move_of_a_slab_atom_Å": 0.23, "wavenumbers_cm-1": "83 142 186 247 256 284 381 472 493 505 546 652 712 771 878 928 1123 1257 1447 1474 2030 2053 2095 2114", "poses_and_their_eV_above_it_on_the_structures_mesh": [["Si to 2 Mo and 2 Si; H to 1 Mo; Si to 1 Mo and 1 Si; H to 1 Si", 0.0], ["Si to 2 Mo and 2 Si; H to 1 Mo (×2)", 0.14], ["Si to 1 Mo and 1 Si (×2); H to 1 Mo (×2)", 0.25]], "structure_Å": "Si1 0.00 0.00 1.71; H2 -1.16 -0.38 2.59; H3 1.12 0.27 2.69; H4 0.55 -1.54 1.36; Si5 -0.61 2.71 1.89; H6 -1.36 2.19 3.08; H7 0.58 3.49 2.36; H8 -1.63 3.99 1.70; Mo(s) 0.45 -1.46 -0.48; Mo(s) -0.35 1.52 -0.36; Si(s) -1.98 -0.59 -0.06; Si(s) 2.07 0.71 -0.03; Si(s) -1.99 3.55 0.04"}, "run_times": ["a search for a fragment's poses with the learned potential PET-MAD (80 atoms): 496 s on 16 vCPUs (AMD EPYC).", "relaxations with a learned potential, and not DFT (80 atoms): 14 s on one shared H100.", "rev-vdW-DF2 relaxation of a slab, 6 runs (72 to 80 atoms): 31 to 172 s each on 16 vCPUs (AMD EPYC).", "rev-vdW-DF2 single point on a slab, with a search for lower electronic states, 3 runs (72 to 80 atoms): 15 to 374 s each on 16 vCPUs (AMD EPYC, Intel Xeon).", "r²SCAN+rVV10 single point on a slab, with a search for lower electronic states, 2 runs (72 to 80 atoms): 108 to 211 s each on 16 vCPUs (AMD EPYC).", "optB88-vdW single point on a slab, with a search for lower electronic states, 2 runs (72 to 80 atoms): 43 to 134 s each on 16 vCPUs (AMD EPYC, Intel Xeon).", "RPBE single point on a slab, with a search for lower electronic states, 2 runs (72 to 80 atoms): 35 to 51 s each on 16 vCPUs (AMD EPYC).", "rev-vdW-DF2 force constants of an adsorbate by finite differences in the DFT code, 2 runs (80 atoms): 380 to 405 s each on 16 vCPUs (AMD EPYC)."]}